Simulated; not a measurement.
{"material": "amorphous Sb₂₂Ge₂₀Se₃₁Te₂₇", "family": "infrared chalcogenide glasses", "design": {"base": "Sb", "second": "Ge", "second_percent": 20, "third": "Se", "third_percent": 31, "fourth": "Te", "fourth_percent": 27}, "nominal_atomic_percent": {"Ge": 20.0, "Sb": 22.0, "Se": 31.0, "Te": 27.0}, "method": "One cell of this glass, which learned potentials quenched from the melt and DFT then relaxed. One cell's values scatter about the glass's. The melts were cooled under a load, which was chosen to bring six trial glasses near their measured densities. So fast a quench leaves more disorder than a real glass has, and the composition may really crystallise or unmix. VASP then calculated the cells in r²SCAN+rVV10 at one k-point, without spin. A cell counts as relaxed if no force is over 0.15 eV/Å. A learned potential proposes how the ions follow a strain or a field, and directions in which it slides are pinned. That can leave one cell's modulus a fifth too high. The moduli are Voigt's averages, an upper bound. Neighbours are counted within 0.4 Å of the sum of their covalent radii but not across four-membered rings, and their means are over the atoms. The mean bond length averages each kind of bond's median. The formation energy is from the elements' crystals and molecules, whose runs had their own cutoff and k-meshes, with no correction. The electrons' responses are plain r²SCAN's. The spectrum is of independent electrons on a finer mesh, with the empty bands raised by HSE06's shift. Tauc's line is fitted where α is 100,000 to 400,000 per cm. The index is at 1550 nm, from that spectrum alone. The index leaves out the defects' absorption, below the Tauc gap or under 0.25 eV in r²SCAN. A nearly gapless cell's index can be a fifth from the others'.", "check_against_measurements": {"summary": "Against measurements on chalcogenide films and glasses, this method's mean error, and its root-mean-square error in a change, were: density 3% low and 4% (32 cases, and 1 with no value); Young's modulus 14% low and 20% (32 cases); index 7% high and 11% (18 cases); dielectric constant κ 4% high and 24% (8 cases, and 2 with no value); Tauc gap 22% low and 29% (27 cases). Over amorphous materials of all sorts, they were 1% high and 2% for 50 bond lengths, and 1% high and 13% for 53 coordination numbers. Between like materials the Tauc gap did no better than predicting no change. There were too few cases to judge dielectric constant κ. No formation energy or thermal conductivity was compared.", "properties": {"density": {"bar": "met", "least_change_taken_as_resolved": "10%"}, "Young's modulus": {"bar": "missed, with an error in a change of 20%, against a bar of 13% and 44% for predicting no change", "least_change_taken_as_resolved": "22%"}, "refractive index": {"bar": "missed, with an error in a change of 11%, against a bar of 3.5% and 22% for predicting no change", "least_change_taken_as_resolved": "13%"}, "mean bond length": {"bar": "missed, with an error in a change of 2.7% among films, against a bar of 2% and 22% for predicting no change", "least_change_taken_as_resolved": "4%"}, "mean coordination number": {"bar": "missed, with an error in a change of 13% (15% among films), against a bar of 10% and 69% for predicting no change", "least_change_taken_as_resolved": "17%"}}, "failed": {"Tauc gap, between like materials": "an error in a change of 29%, against a bar of 9% and 24% for predicting no change"}}, "atoms_in_the_cell": {"Ge": 20, "Sb": 22, "Se": 31, "Te": 27}, "density_g_per_cm3": 5.281, "youngs_modulus_gpa": 19.548, "mean_coordination": 2.74, "mean_bond_length_angstrom": 2.676, "formation_energy_ev_per_atom": -0.072, "static_dielectric_constant": 25.294, "refractive_index": 4.214, "tauc_gap_ev": 0.661, "bulk_modulus_gpa": 15.96, "shear_modulus_gpa": 7.542, "electronic_dielectric_constant": 13.928, "hse06_gap_between_levels_at_gamma_ev": 0.742, "failures": [], "structure_from_the_learned_potential": {"cubic_cell_side_angstrom": 14.614, "positions_angstrom": {"Ge": [[6.291, 10.42, 7.556], [0.271, 4.407, 3.733], [11.596, 12.414, 13.709], [14.17, 14.474, 7.788], [4.509, 13.242, 11.458], [7.565, 2.646, 6.157], [5.108, 5.889, 10.838], [0.568, 6.932, 7.858], [1.303, 6.566, 10.993], [10.607, 1.76, 7.662], [13.701, 12.898, 0.806], [7.821, 3.462, 9.746], [8.84, 13.273, 2.491], [0.923, 0.166, 11.105], [4.174, 3.353, 4.263], [11.899, 8.401, 6.186], [5.564, 2.355, 12.397], [8.66, 8.328, 8.606], [9.153, 9.79, 12.544], [0.364, 12.085, 4.897]], "Sb": [[5.717, 13.966, 4.278], [12.482, 2.704, 9.269], [12.75, 9.463, 2.669], [9.903, 5.47, 7.389], [11.461, 0.317, 4.383], [2.667, 9.338, 3.101], [6.823, 8.283, 13.158], [7.222, 14.431, 14.057], [6.752, 2.058, 1.341], [12.424, 8.207, 13.576], [3.229, 13.248, 8.081], [3.102, 4.751, 6.466], [3.791, 12.189, 0.464], [5.249, 6.627, 2.075], [8.678, 10.222, 5.077], [3.962, 9.228, 9.933], [8.801, 4.694, 0.105], [11.885, 5.794, 2.082], [12.009, 10.588, 10.509], [11.455, 0.691, 11.08], [1.031, 5.27, 0.015], [0.081, 2.725, 11.947]], "Se": [[12.721, 6.915, 7.907], [0.034, 11.113, 2.145], [11.008, 5.573, 13.753], [13.551, 10.525, 12.589], [5.01, 8.457, 3.869], [10.972, 14.181, 6.795], [7.371, 6.239, 11.611], [8.121, 0.525, 3.86], [1.881, 7.003, 5.888], [4.103, 0.5, 12.917], [7.323, 4.8, 7.596], [0.521, 12.231, 7.494], [7.131, 8.45, 6.465], [7.095, 9.961, 9.759], [5.292, 3.658, 14.349], [8.33, 1.393, 8.367], [10.577, 8.41, 11.1], [13.391, 13.694, 10.255], [4.684, 6.987, 8.776], [3.911, 10.305, 7.516], [5.636, 13.696, 9.488], [14.105, 7.822, 1.035], [10.69, 3.39, 5.926], [13.147, 5.796, 4.421], [7.813, 1.642, 12.204], [7.352, 12.23, 6.522], [5.204, 11.507, 12.93], [1.279, 5.001, 9.133], [1.977, 3.028, 13.62], [13.792, 9.408, 5.149], [3.343, 9.65, 0.593]], "Te": [[5.037, 1.612, 6.333], [13.689, 3.65, 1.424], [10.141, 7.463, 4.493], [6.456, 4.671, 3.733], [6.811, 11.72, 2.287], [9.929, 14.449, 0.414], [14.301, 0.203, 4.593], [1.263, 13.271, 13.831], [10.914, 12.183, 3.702], [1.881, 1.164, 8.749], [4.656, 3.398, 10.182], [1.007, 8.881, 9.651], [0.969, 3.043, 5.869], [10.51, 4.566, 10.092], [3.435, 6.902, 12.604], [2.238, 12.248, 10.575], [4.335, 0.985, 2.308], [7.969, 7.38, 1.042], [12.63, 1.575, 13.465], [3.081, 11.932, 4.218], [9.745, 12.162, 11.34], [10.38, 10.265, 0.289], [9.894, 3.783, 2.509], [10.414, 10.241, 7.43], [0.627, 0.161, 1.852], [2.443, 5.367, 2.582], [13.672, 5.85, 12.141]]}}, "structure_relaxed_by_dft": {"cubic_cell_side_angstrom": 14.662, "positions_angstrom": {"Ge": [[6.302, 10.395, 7.576], [0.403, 4.427, 3.761], [11.948, 12.339, 13.457], [14.27, 0.161, 8.059], [4.551, 13.308, 11.631], [7.557, 2.532, 6.241], [5.237, 6.061, 11.013], [0.598, 6.819, 7.871], [1.665, 6.286, 10.997], [10.691, 1.757, 7.62], [13.896, 12.623, 0.616], [7.867, 3.315, 9.807], [8.756, 13.14, 2.538], [0.987, 0.251, 11.331], [4.216, 3.745, 4.031], [11.977, 8.378, 6.233], [5.543, 2.429, 12.583], [8.626, 8.256, 8.52], [9.287, 9.846, 12.445], [0.087, 12.374, 4.918]], "Sb": [[5.575, 13.933, 4.445], [12.587, 2.806, 9.15], [12.479, 9.501, 2.786], [9.83, 5.407, 7.396], [11.417, 0.406, 4.234], [2.415, 9.28, 3.091], [6.717, 8.493, 13.149], [7.272, 0.094, 14.399], [6.492, 2.144, 1.691], [12.398, 8.182, 13.642], [3.412, 13.542, 8.211], [3.238, 4.611, 6.479], [3.877, 11.88, 0.668], [5.378, 6.862, 2.208], [8.678, 10.359, 5.084], [3.916, 9.333, 9.951], [8.696, 4.958, 14.628], [11.885, 5.589, 2.181], [12.218, 10.396, 10.344], [11.449, 0.783, 10.962], [0.862, 5.432, 14.559], [14.549, 2.748, 11.806]], "Se": [[12.815, 6.964, 7.983], [14.535, 11.06, 2.318], [11.079, 5.676, 13.923], [13.656, 10.611, 12.53], [4.941, 8.939, 3.736], [11.304, 14.299, 6.732], [7.539, 6.521, 11.608], [7.971, 0.348, 3.906], [1.908, 6.837, 5.907], [4.046, 0.579, 13.015], [7.267, 4.713, 7.723], [0.643, 12.686, 7.432], [7.109, 8.466, 6.394], [7.156, 9.923, 9.736], [5.229, 3.702, 14.566], [8.435, 1.264, 8.4], [10.807, 8.301, 11.163], [13.479, 13.821, 10.327], [4.576, 6.966, 8.924], [3.945, 10.356, 7.505], [5.767, 13.856, 9.725], [13.788, 7.683, 1.34], [10.574, 3.39, 5.866], [13.164, 5.535, 4.556], [7.837, 1.771, 12.435], [7.446, 12.227, 6.632], [5.415, 11.642, 13.123], [0.918, 4.833, 9.057], [1.883, 3.351, 13.346], [13.794, 9.389, 5.121], [2.892, 9.435, 0.518]], "Te": [[5.023, 1.509, 6.32], [13.896, 3.574, 1.463], [10.286, 7.445, 4.478], [6.501, 5.312, 4.182], [6.903, 11.318, 2.575], [9.964, 14.416, 0.581], [14.176, 0.43, 4.073], [1.577, 12.904, 13.835], [10.907, 12.239, 3.815], [2.056, 1.289, 9.032], [4.76, 3.564, 10.372], [1.059, 8.705, 9.727], [1.211, 2.825, 5.683], [10.531, 4.519, 10.076], [3.946, 7.184, 12.971], [2.419, 12.23, 10.56], [4.309, 0.352, 2.154], [7.976, 7.674, 0.995], [12.425, 1.721, 13.379], [2.73, 11.935, 4.218], [10.011, 12.071, 11.07], [10.503, 10.444, 0.17], [9.607, 3.582, 2.186], [10.482, 10.168, 7.473], [0.663, 0.029, 1.315], [2.498, 5.594, 2.604], [13.87, 6.065, 12.146]]}}, "run_times": ["melt and quench on a learned NEP in LAMMPS, and an anneal on PET-MAD-S 1.6, 6 runs (100 atoms): 968 to 1,120 s each on 4 vCPUs (AMD EPYC).", "r²SCAN+rVV10 relaxation in VASP, 6 runs (100 atoms): 474 to 1,343 s each on 16 vCPUs (AMD EPYC, Intel Xeon).", "r²SCAN response to a field in VASP, 4 runs (100 atoms): 1,144 to 3,136 s each on 16 vCPUs (AMD EPYC, Intel Xeon).", "r²SCAN+rVV10 force constants in VASP, 4 runs (100 atoms): 494 to 716 s each on 16 vCPUs (AMD EPYC, Intel Xeon).", "r²SCAN+rVV10 elastic constants in VASP, 6 runs (100 atoms): 771 to 962 s each on 16 vCPUs (AMD EPYC, Intel Xeon).", "HSE06 levels in VASP, 4 runs (100 atoms): 150 to 224 s each on 16 vCPUs (AMD EPYC, Intel Xeon).", "r²SCAN optical spectrum in VASP, 4 runs (100 atoms): 440 to 1,213 s each on 16 vCPUs (AMD EPYC)."]}